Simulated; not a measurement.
{"formula": "SrCaPd2Ga4", "space_group": "Amm2", "property": "relaxed structure and formation energy", "method": {"name": "r²SCAN", "program": "dft", "known_error": "On alloys and other crystals with few anions or none in our tests, it missed measured formation enthalpies by 0.05 eV per atom and volumes by 1.5% on average. Its competing phases and elements may have used any of our builds. Put on one zero, their energies agreed within 0.13 meV per atom in nine of ten, but about one magnetic run in fifty ended in another state."}, "notes": ["A learned potential took the relaxation's first steps, and DFT finished it. No distortion of lower symmetry was looked for, except any that an order of spins or orbitals brings, so the crystal may be unstable against one.", "The hull is built from a list of measured and predicted phases of these elements, in the same method. Most of those were relaxed by a learned potential and then loosely by DFT, which in a few left the potential's cell as it was.", "In our tests the cohesive energies of 22 transition metals missed by 0.4 eV per atom on average, and a compound carries its elements' errors in proportion.", "The states at the Fermi level are averaged over about 0.1 eV.", "A label such as Pd1 counts that element's sites, in the structure's order.", "Our list of phases has no other structure of this formula, so none was compared."], "structure": {"cell": {"a": 7.235, "b": 4.248, "c": 10.699}, "sites": [["Sr", "2a", 0, 0, 0], ["Ca", "2b", 0.5, 0, 0.1183], ["Pd", "2a", 0, 0, 0.2762], ["Pd", "2b", 0.5, 0, 0.8421], ["Ga", "4c", 0.1964, 0, 0.7183], ["Ga", "4c", 0.312, 0, 0.3964]], "relaxed_in": "r²SCAN", "before_relaxation": {"source": "a calculated one from the Open Quantum Materials Database", "space_group": "Amm2", "cell": {"a": 7.204, "b": 4.335, "c": 10.637}, "sites": [["Sr", "2a", 0, 0, 0], ["Ca", "2b", 0.5, 0, 0.1315], ["Pd", "2a", 0, 0, 0.2802], ["Pd", "2b", 0.5, 0, 0.8511], ["Ga", "4c", 0.1971, 0, 0.7154], ["Ga", "4c", 0.3115, 0, 0.4126]]}}, "values": {"formation_energy_eV_per_atom": -0.669, "energy_above_hull_meV_per_atom": 41, "cohesive_energy_eV_per_atom": 3.6, "band_gap_eV": 0.0, "states_at_fermi_level_per_eV_per_atom": 0.44, "unenhanced_sommerfeld_coefficient_mJ_per_K2_per_mol_of_atoms": 1.04, "density_g_per_cm3": 6.26, "volume_Å3_per_atom": 20.55, "magnetic_order": "none", "dimensions_of_bonding": 3, "is_polar": true, "nearest_neighbours_Å": {"Pd–Ga": 2.57, "Ca–Pd": 2.96, "Sr–Pd": 2.96}, "neighbours": {"Sr": "3 Pd (1 at 2.96 and 2 at 3.20 Å), 10 Ga (4 at 3.29, 2 at 3.33 and 4 at 3.46 Å) and 2 Ca at 3.83 Å", "Ca": "3 Pd (1 at 2.96 and 2 at 3.20 Å), 10 Ga (4 at 3.24, 2 at 3.27 and 4 at 3.46 Å) and 2 Sr at 3.83 Å", "Pd1": "6 Ga (2 at 2.60 and 4 at 2.63 Å) and 3 Sr (1 at 2.96 and 2 at 3.20 Å)", "Pd2": "6 Ga (2 at 2.57 and 4 at 2.59 Å) and 3 Ca (1 at 2.96 and 2 at 3.20 Å)", "Ga1": "3 Pd (1 at 2.57 and 2 at 2.63 Å), 3 Ga (1 at 2.84 and 2 at 2.97 Å), 2 Ca at 3.24 Å and 3 Sr (1 at 3.33 and 2 at 3.46 Å)", "Ga2": "3 Pd (2 at 2.59 and 1 at 2.60 Å), 3 Ga (1 at 2.72 and 2 at 2.97 Å), 3 Ca (1 at 3.27 and 2 at 3.46 Å) and 2 Sr at 3.29 Å"}, "lowest_mixture_of_other_formulas": [{"formula": "CaPd3Ga2", "space_group": "Imma", "share_of_atoms": 0.5, "formation_energy_eV_per_atom": -0.818, "structure_is_from": "our own calculations"}, {"formula": "SrGa2", "space_group": "P6/mmm", "share_of_atoms": 0.375, "formation_energy_eV_per_atom": -0.602, "structure_is_from": "the Materials Project"}, {"formula": "CaGa2", "space_group": "P6_3/mmc", "share_of_atoms": 0.125, "formation_energy_eV_per_atom": -0.601, "structure_is_from": "the Materials Project"}], "energy_above_that_mixture_meV_per_atom": 41}, "notes_on_the_results": {"notes": ["The formation energy is relative to fcc Sr (ferromagnetic in r²SCAN, unlike the real metal; the moments lower that metal by about 8 meV per Sr atom), fcc Ca, fcc Pd (ferromagnetic in r²SCAN, unlike the real metal; the moments lower that metal by about 10 meV per Pd atom) and α-Ga.", "No moments survive from a start with parallel spins."]}, "run_times": {"relaxation_and_ground_state": ["The learned potential PET-MAD, first guess at the structure, which DFT may not use (8 atoms): 12 s on 4 vCPUs (Intel Xeon).", "r²SCAN single point, 4 runs (8 atoms): from 6 s (240 k-points, light settings) to 16 s (540 k-points) on 4 vCPUs (AMD EPYC), summing to 46 s.", "r²SCAN relaxation, 2 runs (8 atoms): 16 s (240 k-points, 5 steps) and 17 s (540 k-points, 4 steps) on 16 vCPUs (Intel Xeon).", "r²SCAN single point with band energies (8 atoms, 300 k-points, bands at 244 k-points): 23 s on 16 vCPUs (Intel Xeon).", "Together these used 19 vCPU-minutes."]}}